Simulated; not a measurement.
{"formula": "Sr3Ca2Mg4", "space_group": "P-3m1", "property": "orbital make-up of the electronic states", "method": {"name": "r²SCAN, with Löwdin's projections of the states", "program": "our DFT code", "known_error": "In our tests on 61 crystals, our DFT code and VASP agreed within 0.05 eV on a centre and 1 point on a share nine times in ten, but another choice of orbitals often changes a share by 10 to 60% of itself, and typically moves a centre by 0.1 eV, or by 0.3 for an early metal's d and 0.7 for a metal's p."}, "notes": ["Our DFT code projects the states on free atoms' orbitals, made orthogonal by Löwdin's method, and our own script averages over energy, so counts and shares are approximate.", "Densities of states are of both spins, and are converged to about 5%, except beside narrow peaks and in dips. Those at the Fermi level are averaged over about 0.1 eV, so beside a steep edge they take in its tail.", "The rest of the states lies in shells that aren't named, such as most elements' outer s, or in no orbital, as between the atoms. Most metals' empty p shells aren't projected on, so their neighbours' counts and shares take in part of that weight.", "The empty d shells of Sr and Ca are projected on for the shares, and not for the counts.", "The d shells of Sr and Ca are wide enough to take in part of the neighbours' states, so their weight at the Fermi level can be too high."], "caution": "The crystal's structure or ground state is in some doubt; see the notes after the results.", "structure": {"cell": {"a": 5.895, "c": 10.871}, "sites": [["Sr", "1a", 0, 0, 0], ["Sr", "2d", "1/3", "2/3", 0.4188], ["Ca", "2d", "1/3", "2/3", 0.7908], ["Mg", "2c", 0, 0, 0.3426], ["Mg", "2d", "1/3", "2/3", 0.1015]], "relaxed_in": "r²SCAN", "starting_structure": "a calculated one from the Alexandria database"}, "values": {"states_at_the_fermi_level_per_eV_per_atom": 0.91, "mean_states_per_eV_per_atom_in_ranges_from_the_fermi_level": {"−1.5 to 0 eV": 0.65, "−0.3 to 0 eV": 0.93, "0 to 0.3 eV": 0.87, "0 to 1.5 eV": 0.78}, "shares_at_the_fermi_level_percent": {"Sr 4d": 48, "Ca 3d": 16, "the rest": 36}, "states_at_the_fermi_level_per_eV_per_atom_of_its_element": {"Sr 4d": 1.31, "Ca 3d": 0.66}}, "ground_state": {"method": "r²SCAN", "program": "our DFT code", "energy_above_hull_meV_per_atom": 72, "magnetic_order": "ferromagnetic", "kind_of_order_is_decided_in_this_method": false}, "notes_on_the_results": {"notes": ["This analysis names no shell of its elements.", "Within 1.5 eV of the Fermi level the density of states, per eV and atom and averaged over about 0.1 eV, is highest (0.95) at −0.05 eV. Within 1.5 eV of the Fermi level it is lowest (0.36) at the lower end of that range.", "The remaining notes are on the crystal's structure and ground state.", "The magnetic order is undecided, since no order with opposed spins was tried. DFT often gives a metal weak moments that the real one lacks, so this one's may not be real."]}, "run_times": {"this_property": ["Our DFT code, r²SCAN single point with density of states (9 atoms, 196 k-points, 1,014-point k-mesh for the density of states, spin-polarised): 42 s on 16 vCPUs (AMD EPYC)."]}}